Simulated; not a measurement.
{"formula": "ZrMnAs", "space_group": "I4/mmm", "property": "altermagnetism and spin splitting", "method": {"name": "r²SCAN", "program": "dft", "known_error": "Its classing of a given order agreed with a second analysis for all 137 antiferromagnets in our tests, so it is as sure as the calculated order and structure."}, "notes": ["These values belong to the calculated collinear order, which may well not be the real one, and another order would have others.", "In the calculated order, spins are opposed in all of the Mn–Mn pairs at 2.71 Å and in none at 3.83 Å. The real crystal's pattern can be another.", "The remaining notes are on the crystal's structure and ground state.", "r²SCAN can give a metal moments that are too large, or that the real one lacks, and can choose the wrong order.", "r²SCAN's large moments on Mn made several metals' volumes over 5% too large in our tests."], "caution": "The crystal's structure or ground state is in some doubt; see the notes after the results.", "structure": {"cell": {"a": 3.831, "c": 13.902}, "sites": [["Zr", "4e", 0, 0, 0.1704], ["Mn", "4c", 0, 0.5, 0], ["As", "4e", 0, 0, 0.3695]], "relaxed_in": "r²SCAN", "starting_structure": "a calculated one from the Alexandria database"}, "values": {"is_altermagnet": false, "largest_spin_moment_within_a_sphere_μB": 3.5, "best_other_order_less_best_altermagnet_meV_per_magnetic_atom": -19}, "ground_state": {"method": "r²SCAN", "program": "dft", "energy_above_hull_meV_per_atom": 30, "magnetic_order": "antiferromagnetic"}, "notes_on_the_results": {"notes": ["It isn't an altermagnet, since a translation takes one spin's atoms to the other's, which makes the two spins' bands the same at every k-point. Of the orders that were searched, the best altermagnet lies 19 meV per Mn higher. That compares the best order of each sort on the structure and k-points of the search's rougher runs, and so leaves out what each gains by relaxing. The two oppose about the same shares of the near pairs of spins, so a list of orders by those shares may show them as one.", "The remaining notes are on the crystal's structure and ground state.", "Another structure of this formula, one built by analogy with a form of ZrNiAs, in space group Pnma, lies 9 meV per atom below the crystal."]}}